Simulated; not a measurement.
{"formula": "Rh2Al", "space_group": "Pnma", "property": "electric field gradients and quadrupole couplings", "method": {"name": "r²SCAN", "program": "dft", "known_error": "In our tests on 74 crystals, 83 quadrupole couplings of various elements lay typically 10% from the measured ones, and within 25% four times in five, though small ones can be far off."}, "notes": ["The gradients are for atoms at rest. Vzz is the tensor's principal value of largest size. A coupling is the size of eQVzz/h, for the isotope's tabulated quadrupole moment Q (Stone, IAEA, INDC(NDS)-0833, 2021). A site's number counts its element's sites in the structure's order."], "caution": "Some of these results are doubtful; see the notes after them.", "structure": {"cell": {"a": 5.225, "b": 4.081, "c": 7.623}, "sites": [["Rh", "4c", 0.0337, 0.25, 0.2226], ["Rh", "4c", 0.1721, 0.25, 0.5678], ["Al", "4c", 0.1865, 0.25, 0.9016]], "relaxed_in": "r²SCAN", "starting_structure": "a calculated one from the Open Quantum Materials Database"}, "values": {"sites": {"Rh1": {"Vzz_1e21_V_per_m2": -2.16, "asymmetry": 0.31}, "Rh2": {"Vzz_1e21_V_per_m2": -3.32, "asymmetry": 0.67}, "Al": {"Vzz_1e21_V_per_m2": 1.31, "asymmetry": 0.25, "Vzz_axis": "at 89° to its shortest bond (to Rh)", "isotope": "27Al", "quadrupole_coupling_size_MHz": 4.63, "highest_NQR_line_MHz": 1.37}}}, "ground_state": {"method": "r²SCAN", "program": "dft", "energy_above_hull_meV_per_atom": 62, "magnetic_order": "none"}, "notes_on_the_results": {"notes": ["By Löwdin's projections, Al's p orbital along the axis of Vzz holds 0.69 electrons, and the two across it 0.74 each on average. These counts move charge from anions to cations, so they compare only between sites with like neighbours, and to about 0.03 electron. In our tests an imbalance of under 0.2 electron followed the gradient poorly.", "At Rh1 and Rh2, a coarser mesh of k-points may change the gradient by up to a quarter, or by 0.04 × 10²¹ V/m² where it is small."]}, "run_times": {"this_property": ["r²SCAN single point with electric field gradients (12 atoms, 1,188 k-points): 12 s on 16 vCPUs (AMD EPYC).", "r²SCAN single point with electric field gradients (12 atoms, 540 k-points): 24 s on 4 vCPUs (AMD EPYC).", "r²SCAN single point (12 atoms, 540 k-points): 35 s on 4 vCPUs (AMD EPYC).", "Together these used 7.1 vCPU-minutes."]}}